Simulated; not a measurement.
{"fragment": "AlH2(CH3)", "formula": "AlCH5", "face": "Ni₂Al₃(10-11)", "about": "Part of a network of reactions for the thermal atomic layer deposition of Ni2Al3 on itself. The slab was cut from the crystal at rev-vdW-DF2's lattice (a = 4.023, c = 4.895 Å), and is 8.5 Å thick, with its lowest 56% of atoms held and Al outermost. In rev-vdW-DF2 it had the lowest surface energy of 27 endings of 9 low-index faces that aren't polar, each in its smallest cell, at chemical potentials midway between those of the film's equilibria with its two neighbouring solids. In rev-vdW-DF2's tests of this slab with Cl, CO and an adatom, a finer k-mesh than the energies' moved an energy of adsorption by up to 0.01 eV (0.9%), a wider cell (where the site was the same) by 0.01 eV (0.9%), and more held layers by 0.04 eV (2.9%), where the percentages are of those energies' mean size.", "method": "Plane-wave PAW DFT. rev-vdW-DF2 made the structures and vibrations, from starts that learned potentials proposed, and r²SCAN+rVV10, optB88-vdW and RPBE are single points on those structures. optB88-vdW is close kin to rev-vdW-DF2, so their agreement shows little, and RPBE has no dispersion, so it binds large fragments too weakly. A star marks what is adsorbed. Each fragment is alone in its cell on a clean face, where a film that grows is crowded and rough. Energies are electronic, with no zero-point energy unless they say so. The slab is Al60Ni30, with its lowest 50 atoms held, in a cell of 1.21 nm² by 27.5 Å, with a dipole correction. Its k-mesh is 2×2 shifted for structures and 3×3 for energies, which are extrapolated from a Gaussian smearing of 0.2 eV. Each energy had a search for lower electronic states. rev-vdW-DF2's also tested for a magnet, and the other methods have spin only where it found one. Free molecules and solids were relaxed in rev-vdW-DF2 too, in cells and meshes of their own, and each method has one cutoff for them and the slab. Atoms count as bonded within 1.22 times the sum of their covalent radii plus 0.1 Å, and hollows of different stacking aren't told apart. Wavenumbers are with the slab held still, so by the reduced mass the stretch of a bond to one of its atoms is too low, by up to about half where that atom is much the lighter.", "search": "The learned potential PET-MAD relaxed 40 starts, which were made by docking it at random sites. It then tried 16 changes to the lowest. Another learned potential relaxed 96 more starts. DFT relaxed 5 of the proposed structures.", "known_errors": ["Against 9 binding energies of H, O and small molecules on Ru, Rh and Ir, derived from measurements, the mean absolute error was 0.33 eV (29% of the mean size) in rev-vdW-DF2, 0.49 (43%) in r²SCAN+rVV10, 0.33 (29%) in optB88-vdW and 0.29 (25%) in RPBE. In rev-vdW-DF2, all of them were too strong. RPBE's error is mostly that of NH₃ and two alkanes, which it binds too weakly or not at all. In rev-vdW-DF2, 7 differences between them of over 0.2 eV (0.61 on average) were 25% off, and 100% had the right sign. So rev-vdW-DF2 missed our pass mark (0.2 eV and 25%, with differences under 50% off and 85% right in sign). Trends between faces are barely tested. No measured case had a halogen, a precursor or a large ligand, or was on Mo or a compound.", "In all 26 whole reactions that were checked against tabulated enthalpies (of metal halides, carbonyls and RuO₄), all four methods put the way from the gaseous precursor to the film too far uphill, by a mean 1.6 to 1.9 eV a molecule (47% to 57% of the mean size). Their spread doesn't show this error, and how it's shared among the steps is unknown.", "A random 75 early fragments were searched again, about three times as hard and from another seed. In rev-vdW-DF2 that found a state over 0.1 eV lower (3% of a mean formation energy) in 6 of them, by at most 0.8 eV. The larger ones among them had had about 50 to 65 starts on PET-MAD, where later ones have 112."], "first_starts_that_became_something_else_on_PET-MAD": {"AlH(CH3)* + H*": 10, "AlH* + CH3* + H*": 1}, "adsorption_energy_eV": {"reaction": "AlH2(CH3)(g) → AlH2(CH3)*", "rev-vdW-DF2": -2.3, "r²SCAN+rVV10": -2.61, "optB88-vdW": -2.28, "RPBE": -1.92, "range": "0.69 eV, 30% of their mean size (0.33 eV without RPBE)", "signs": "agree"}, "formation_energy_eV": {"reaction": "Al(solid) + CH4(g) + 0.5 H2(g) → AlH2(CH3)*", "rev-vdW-DF2": -0.72, "r²SCAN+rVV10": -0.86, "optB88-vdW": -0.88, "RPBE": -0.37, "range": "0.51 eV, 72% of their mean size (0.16 eV without RPBE)", "signs": "agree"}, "desorption": {"about": "Whole, by detailed balance with an ideal gas, assuming that every collision sticks with no barrier, on 15 sites a nm². It may react sooner. The adsorbate's atoms vibrate harmonically on a rigid slab, with imaginary modes and those under 50 cm⁻¹ raised to that, which understates the entropy of what is loosely bound.", "°C": [200, 300, 400], "rev-vdW-DF2_zero_point_change_on_adsorbing_eV": 0.06, "free_energy_of_adsorption_at_10_Pa_eV": {"rev-vdW-DF2": [-1.01, -0.76, -0.5], "r²SCAN+rVV10": [-1.32, -1.07, -0.81], "optB88-vdW": [-1.0, -0.74, -0.49], "RPBE": [-0.64, -0.38, -0.13]}, "log10_rate_constant_per_s": {"rev-vdW-DF2": [-6.7, -2.6, 0.2], "r²SCAN+rVV10": [-10.0, -5.3, -2.1], "optB88-vdW": [-6.5, -2.5, 0.3], "RPBE": [-2.7, 0.7, 3.1], "range": [7.3, 6.0, 5.2], "range_without_RPBE": [3.5, 2.8, 2.4]}}, "in_rev-vdW-DF2": {"bonded": "Al to 4 Al; H to 1 Al (×2)", "bonds_to_the_slab_Å": {"Al1–Al(s)": [2.68, 2.7, 2.71, 2.72], "H6–Al(s)": [1.67], "H7–Al(s)": [1.67]}, "own_bonds_Å": {"Al1–C2": 1.97, "C2–H3": 1.1, "C2–H4": 1.1, "C2–H5": 1.1, "Al1–H6": 1.96, "Al1–H7": 1.96}, "bader_charge_e": -0.96, "bader_charges_e": {"Al1": 1.4, "C2": -0.69, "H3": 0.0, "H4": 0.0, "H5": 0.0, "H6": -0.84, "H7": -0.84}, "work_function_eV": {"clean": 3.87, "with_it": 4.12}, "largest_move_of_a_slab_atom_Å": 0.34, "wavenumbers_cm-1": "39 59 100 139 191 217 502 552 624 643 655 716 833 1163 1398 1401 1549 1565 2940 3016 3026", "poses_and_their_eV_above_it_on_the_structures_mesh": [["Al to 4 Al; H to 1 Al (×2)", 0.0], ["Al to 4 Al; H to 1 Al (×2)", 0.06], ["Al to 4 Al; H to 1 Al (×2)", 0.15], ["Al to 3 Al; H to 1 Al (×2)", 0.25]], "structure_Å": "Al1 0.00 0.00 1.95; C2 0.02 0.00 3.92; H3 -0.64 0.78 4.31; H4 1.04 0.20 4.29; H5 -0.31 -0.97 4.32; H6 1.00 1.69 1.83; H7 -1.01 -1.68 1.80; Al(s) -1.66 1.00 0.04; Al(s) 1.66 -0.99 0.04; Al(s) 1.03 1.74 0.16; Al(s) -1.01 -1.69 0.13"}, "run_times": ["a search for a fragment's poses with the learned potential PET-MAD (97 atoms): 192 s on 16 vCPUs (AMD EPYC).", "relaxations with a learned potential, and not DFT (97 atoms): 19 s on one shared H100.", "rev-vdW-DF2 relaxation of a slab, 6 runs (90 to 97 atoms): 31 to 315 s each on 16 vCPUs (AMD EPYC, Intel Xeon).", "rev-vdW-DF2 single point on a slab, with a search for lower electronic states, 3 runs (90 to 97 atoms): 22 to 587 s each on 16 vCPUs (AMD EPYC, Intel Xeon).", "r²SCAN+rVV10 single point on a slab, with a search for lower electronic states, 2 runs (90 to 97 atoms): 209 to 274 s each on 16 vCPUs (AMD EPYC, Intel Xeon).", "optB88-vdW single point on a slab, with a search for lower electronic states, 2 runs (90 to 97 atoms): 48 to 123 s each on 16 vCPUs (AMD EPYC, Intel Xeon).", "RPBE single point on a slab, with a search for lower electronic states, 2 runs (90 to 97 atoms): 73 to 205 s each on 16 vCPUs (Intel Xeon).", "rev-vdW-DF2 force constants of an adsorbate by finite differences in the DFT code, 2 runs (97 atoms): 455 to 729 s each on 16 vCPUs (Intel Xeon)."]}